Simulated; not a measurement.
{"formula": "Ca3BiN", "space_group": "Pm-3m", "property": "elastic stiffness", "method": {"name": "r²SCAN, from the stresses under strains of about 1% with the atoms relaxed, at 0 K", "program": "dft", "known_error": "In our tests of r²SCAN on semiconductors and insulators without moments, the bulk modulus was typically 6% from the measured one (167 crystals), and the shear modulus 4%, mostly too high (57)."}, "notes": ["The constants are the independent ones, in Voigt's notation.", "The first three moduli are a polycrystal's, as Hill's means of Reuss's and Voigt's bounds, and they give the sound speeds and the Debye temperature. The hydrostatic bulk modulus is a single crystal's, in the limit of zero pressure. The minimum conductivity is Cahill's estimate of what vibrations alone would carry in the same solid fully disordered, at high temperature, and isn't the crystal's.", "An elastically stable crystal can still have unstable vibrations.", "The values leave out spin–orbit coupling.", "The remaining notes are on the crystal's structure and ground state.", "The ground state's two gaps alone don't show whether spin–orbit coupling has inverted the bands.", "Without spin–orbit coupling, the gap in r²SCAN of a compound of Pb, Bi or Po can be far wider than the real one, as it is in PbTe and Bi₂Te₃.", "With spin–orbit coupling a gap in r²SCAN is usually too narrow, unless the bands are inverted, so it needn't be nearer the real one than the gap without."], "values": {"bulk_modulus_GPa": 59.4, "shear_modulus_GPa": 51.8, "young_modulus_GPa": 120, "poisson_ratio": 0.16, "elastically_stable": true, "elastic_constants_GPa": {"C11": 126, "C12": 26.3, "C44": 53.3}, "density_g_per_cm3": 4.89, "hydrostatic_bulk_modulus_GPa": 59.4, "bulk_modulus_bounds_GPa": [59.4, 59.4], "shear_modulus_bounds_GPa": [51.7, 51.8], "universal_anisotropy_index": 0.01, "bulk_over_shear_modulus": 1.15, "young_moduli_along_x_y_z_GPa": [116, 116, 116], "linear_compressibilities_along_x_y_z_per_TPa": [5.61, 5.61, 5.61], "longitudinal_sound_speed_km_per_s": 5.13, "transverse_sound_speed_km_per_s": 3.26, "mean_sound_speed_km_per_s": 3.58, "debye_temperature_K": 373, "minimum_lattice_thermal_conductivity_W_per_m_K": 0.79}, "structure": {"cell": {"a": 4.885}, "sites": [["Ca", "3c", 0, 0.5, 0.5], ["Bi", "1a", 0, 0, 0], ["N", "1b", 0.5, 0.5, 0.5]], "relaxed_in": "r²SCAN", "starting_structure": "a measured one from the Crystallography Open Database"}, "ground_state": {"method": "r²SCAN", "program": "dft", "energy_above_hull_meV_per_atom": 0, "magnetic_order": "none"}, "run_times": {"this_property": ["r²SCAN relaxation in a fixed cell for the elastic constants, 2 runs (5 atoms, 500 k-points, 1 step): 4 to 5 s each on 16 vCPUs (AMD EPYC)."]}}